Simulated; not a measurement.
{"formula": "ScMgIrPt", "space_group": "P4mm", "property": "electric field gradients and quadrupole couplings", "method": {"name": "r²SCAN", "program": "dft", "known_error": "These runs use's own PAW data, which differ from the ground state's."}, "notes": ["The gradients are for atoms at rest. Vzz is the tensor's principal value of largest size. A coupling is the size of eQVzz/h, for the isotope's tabulated quadrupole moment Q (Stone, IAEA, INDC(NDS)-0833, 2021).", "Spin–orbit coupling is left out, which can move the gradients at and beside Ir and Pt. In our tests it moved some heavy elements' by next to nothing, and Bi's in Bi₂Se₃ by over half.", "We haven't compared a gradient at Pt with measurement, so the known error doesn't cover it."], "caution": "Some of these results are doubtful; see the notes after them.", "structure": {"cell": {"a": 3.227, "c": 6.165}, "sites": [["Sc", "1a", 0, 0, 0], ["Mg", "1a", 0, 0, 0.4908], ["Ir", "1b", 0.5, 0.5, 0.2469], ["Pt", "1b", 0.5, 0.5, 0.7382]], "relaxed_in": "r²SCAN", "starting_structure": "a calculated one from the Open Quantum Materials Database"}, "values": {"sites": {"Sc": {"Vzz_1e21_V_per_m2": 1.42, "asymmetry": 0.0, "isotope": "45Sc", "quadrupole_coupling_size_MHz": 7.57, "highest_NQR_line_MHz": 1.62}, "Mg": {"Vzz_1e21_V_per_m2": 0.36, "asymmetry": 0.0, "isotope": "25Mg", "quadrupole_coupling_size_MHz": 1.73, "highest_NQR_line_MHz": 0.52}, "Ir": {"Vzz_1e21_V_per_m2": -8.29, "asymmetry": 0.0, "Vzz_axis": "along c (towards a neighbouring Pt)", "isotope": "191Ir", "quadrupole_coupling_size_MHz": 164, "highest_NQR_line_MHz": 81.8}, "Pt": {"Vzz_1e21_V_per_m2": -18.4, "asymmetry": 0.0}}}, "ground_state": {"method": "r²SCAN", "program": "dft", "energy_above_hull_meV_per_atom": 31, "magnetic_order": "none"}, "notes_on_the_results": {"notes": ["By Löwdin's projections in the DFT code, Ir's d orbitals hold 8.32 electrons, and dxy + dx²−y² − (dxz + dyz)/2 − dz² is −0.04, with z along the axis of Vzz. These counts move charge from anions to cations, so they compare only between sites with like neighbours, and to about 0.03 electron. A positive imbalance makes Vzz more positive, but uneven p orbitals, which aren't counted, often outweigh it.", "The gradient at Pt is what is left of large parts that cancel.", "The gradient at Ir is less sure than the known error says.", "At Sc, Mg and Pt, a coarser mesh of k-points may change the gradient by up to a quarter, or by 0.04 × 10²¹ V/m² where it is small."]}, "run_times": {"this_property": ["r²SCAN single point with electric field gradients (4 atoms, 15,552 k-points): 85 s on 4 vCPUs (Intel Xeon).", "r²SCAN single point with electric field gradients on a coarser k-mesh as a check (4 atoms, 5,832 k-points): 32 s on 4 vCPUs (Intel Xeon).", "r²SCAN single point (4 atoms, 3,150 k-points): 22 s on 4 vCPUs (AMD EPYC).", "Together these used 9.3 vCPU-minutes."]}}